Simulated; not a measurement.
{"formula": "La2GaGe2", "space_group": "C2/m", "property": "Bader charges", "method": {"name": "r²SCAN, with Bader's analysis of the density", "program": "our DFT code", "known_error": "In our tests on over 100 crystals, our DFT code's and VASP's mean charges of an element differed by 0.01 e in the median, and by about 0.3 e at most, in perchlorates, where our DFT code's match a calculation with all the electrons."}, "notes": ["Sites are numbered by element in the order of the structure's list, and are given only where an element's atoms differ by 0.05 e or more.", "A Bader charge is not an oxidation state: in a salt it's usually smaller, and in an alloy it also counts how the atoms share the space.", "Our own script averages the atoms' charges, and gives any maximum of the density on a bond between two like atoms of a non-metal or metalloid to those atoms.", "Electrons between the atoms, as in an electride, count as an atom's unless the density has a maximum there."], "structure": {"cell": {"a": 11.497, "b": 4.289, "c": 11.003, "beta": 111.1}, "sites": [["La", "4i", 0.0897, 0, 0.4101], ["La", "4i", 0.2982, 0, 0.8538], ["Ga", "4i", 0.4562, 0, 0.2046], ["Ge", "4i", 0.0612, 0, 0.9269], ["Ge", "4i", 0.3406, 0, 0.3578]], "relaxed_in": "r²SCAN", "starting_structure": "a calculated one from the Alexandria database"}, "values": {"mean_charges_e": {"La": 1.4, "Ga": -0.45, "Ge": -1.17}, "charges_of_unlike_sites_e": {"La1": 1.35, "La2": 1.45, "Ge1": -0.89, "Ge2": -1.45}, "mean_basin_volumes_Å3": {"La": 24.1, "Ga": 21.6, "Ge": 28.3}}, "ground_state": {"method": "r²SCAN", "program": "our DFT code", "energy_above_hull_meV_per_atom": 17, "magnetic_order": "none"}, "run_times": {"this_property": ["Our DFT code, r²SCAN single point with Bader charges (10 atoms, 400 k-points): 28 s on 16 vCPUs (AMD EPYC)."]}}